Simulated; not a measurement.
{"formula": "SrCaZn10", "space_group": "Pmmm", "property": "Bader charges", "method": {"name": "r²SCAN, with Bader's analysis of the density", "program": "our DFT code", "known_error": "In our tests on over 100 crystals, our DFT code's and VASP's mean charges of an element differed by 0.01 e in the median, and by about 0.3 e at most, in perchlorates, where our DFT code's match a calculation with all the electrons."}, "notes": ["Sites are numbered by element in the order of the structure's list, and are given only where an element's atoms differ by 0.05 e or more.", "A Bader charge is not an oxidation state: in a salt it's usually smaller, and in an alloy it also counts how the atoms share the space.", "Our own script averages the atoms' charges, and gives any maximum of the density on a bond between two like atoms of a non-metal or metalloid to those atoms.", "Electrons between the atoms, as in an electride, count as an atom's unless the density has a maximum there."], "structure": {"cell": {"a": 4.186, "b": 5.393, "c": 9.367}, "sites": [["Sr", "1a", 0, 0, 0], ["Ca", "1g", 0, 0.5, 0.5], ["Zn", "1d", 0.5, 0, 0.5], ["Zn", "1f", 0.5, 0.5, 0], ["Zn", "2q", 0, 0, 0.3393], ["Zn", "2r", 0, 0.5, 0.1737], ["Zn", "4v", 0.5, 0.2522, 0.2543]], "relaxed_in": "r²SCAN", "starting_structure": "a calculated one from the Alexandria database"}, "values": {"mean_charges_e": {"Sr": 1.31, "Ca": 1.37, "Zn": -0.27}, "charges_of_unlike_sites_e": {"Zn1": -0.29, "Zn2": -0.31, "Zn3": -0.22, "Zn4": -0.22, "Zn5": -0.3}, "mean_basin_volumes_Å3": {"Sr": 18.6, "Ca": 14.3, "Zn": 17.9}}, "ground_state": {"method": "r²SCAN", "program": "our DFT code", "energy_above_hull_meV_per_atom": 12, "magnetic_order": "none"}, "run_times": {"this_property": ["Our DFT code, r²SCAN single point with Bader charges (12 atoms, 432 k-points): 15 s on 16 vCPUs (AMD EPYC)."]}}